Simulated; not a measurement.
{"formula": "La2CrO5", "space_group": "Pnma", "property": "altermagnetism and spin splitting", "method": {"name": "r²SCAN+U (U = 1 eV on Cr)", "program": "dft", "known_error": "Its classing of a given order agreed with a second analysis for all 137 antiferromagnets in our tests, so it is as sure as the calculated order and structure."}, "notes": ["The remaining notes are on the crystal's structure and ground state.", "In our tests on oxides, the gap in r²SCAN with a U missed measured ones by 0.5 eV on average, and was about as often too wide as too narrow.", "r²SCAN+U can choose the wrong magnetic order, or give one to a crystal that really has none."], "values": {"is_altermagnet": false, "largest_spin_moment_within_a_sphere_μB": 1.57, "best_other_order_less_best_altermagnet_meV_per_magnetic_atom": -0.7}, "structure": {"cell": {"a": 10.919, "b": 4.013, "c": 11.043}, "sites": [["La", "4c", 0.0875, 0.25, 0.2135], ["La", "4c", 0.1382, 0.25, 0.5597], ["Cr", "4c", 0.1991, 0.25, 0.8676], ["O", "4c", 0.0475, 0.25, 0.8199], ["O", "4c", 0.2273, 0.25, 0.0285], ["O", "4c", 0.2654, 0.25, 0.3707], ["O", "4c", 0.2929, 0.25, 0.733], ["O", "4c", 0.4885, 0.25, 0.0998]], "relaxed_in": "r²SCAN+U (U = 1 eV on Cr)", "starting_structure": "a calculated one from the Alexandria database"}, "ground_state": {"method": "r²SCAN+U", "program": "dft", "energy_above_hull_meV_per_atom": 41, "magnetic_order": "antiferromagnetic"}, "notes_on_the_results": {"notes": ["In the calculated order, spins are parallel out to 4.01 Å, and opposed in all of the Cr–Cr pairs at 5.61 Å and in none at 5.98 Å. The real crystal's pattern can be another.", "It isn't an altermagnet, since an inversion takes one spin's atoms to the other's, which makes the two spins' bands the same at every k-point. Of the orders that were searched, the best altermagnet lies 0.7 meV per Cr higher. That compares the best order of each sort on the structure and k-points of the search's rougher runs, and so leaves out what each gains by relaxing."]}}